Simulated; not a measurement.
{"formula": "C3H9Cl3MnN2O2", "space_group": "Pca2_1", "property": "surface energy and band edges", "of": {"face": "(1 0 0)", "termination": "H, with H at 0.62 Å beneath it as cut"}, "method": {"name": "r²SCAN+U+rVV10 (U = 1.7 eV on Mn) on a slab, with HSE06 for the band edges that are marked so", "program": "dft", "known_error": "Magnets with a gap are untested, and on ten faces of other crystals ionisation energies were on average 0.8 eV too low in r²SCAN and 0.4 eV off in HSE06, and up to 1.7 and 1.1 too low. No slab in those tests had a U."}, "notes": ["The slab was started in the crystal's magnetic order, and no other was tried at the face.", "The band edges are the crystal's own, and leave out the face's states in the gap.", "Layers, chains or molecules can stay where the learned potential left them, with forces under the limit, so the outer atoms' moves are unsure.", "The moments are sizes, for each element's outermost atoms, however deep those lie. Each is within a sphere whose radius is about 0.4 of its atom's shortest bond, so a change in that bond at the face changes the value by that alone.", "The cut isn't flat, but goes round some atoms.", "The cut breaks only long contacts, 4.8 H–Cl (2.15 to 2.18 Å) per nm², for the two new faces together.", "With a U, the d or f electrons at a face may have several states, and no other was sought.", "The slab is bare and stoichiometric. A learned potential (PET-OMat) chose its cut and starting positions, from which r²SCAN+U+rVV10 relaxed it, with its middle held. A reconstruction may have been missed.", "The remaining notes are on the crystal's structure and ground state.", "In our tests on oxides of divalent Mn or Ni, the gap in r²SCAN with a U was mostly too narrow, by up to 1.8 eV.", "r²SCAN+U+rVV10 can choose the wrong magnetic order, or give one to a crystal that really has none."], "structure": {"cell": {"a": 11.466, "b": 9.199, "c": 9.003}, "sites": [["N", "4a", 0.0391, 0.058, 0], ["N", "4a", 0.1176, 0.8587, 0.072], ["H", "4a", -0.017, 0.1304, 0.9508], ["H", "4a", 0.0331, 0.1485, 0.4317], ["H", "4a", 0.1264, 0.6643, 0.6477], ["H", "4a", 0.13, 0.7495, 0.0859], ["H", "4a", 0.1424, 0.3503, 0.5102], ["H", "4a", 0.1553, 0.2078, 0.1076], ["H", "4a", 0.1887, 0.6606, 0.8019], ["H", "4a", 0.2031, 0.3474, 0.354], ["H", "4a", 0.2571, 0.9491, 0.2025], ["Mn", "4a", 0.0023, 0.5176, 0.3266], ["C", "4a", 0.0312, 0.9141, 0.9917], ["C", "4a", 0.1326, 0.096, 0.0873], ["C", "4a", 0.1825, 0.9694, 0.133], ["O", "4a", 0.1119, 0.6608, 0.7548], ["O", "4a", 0.1268, 0.3528, 0.4031], ["Cl", "4a", 0.103, 0.5038, 0.0757], ["Cl", "4a", 0.1374, 0.2919, 0.7423], ["Cl", "4a", 0.1473, 0.7084, 0.4138]], "relaxed_in": "r²SCAN+U+rVV10 (U = 1.7 eV on Mn)", "starting_structure": "a measured one from the Crystallography Open Database", "slab": {"atoms": 160, "thickness_A": 22.9, "surface_cell": {"a": 9.0, "b": 9.2, "gamma": 90.0}}}, "values": {"surface_energy_J_per_m2": 0.19, "ionisation_energy_eV": 5.76, "electron_affinity_eV": 1.59, "ionisation_energy_hse06_eV": 6.35, "electron_affinity_hse06_eV": 1.11, "gap_at_face_eV": 4.06, "filled_surface_states_above_valence_top_eV": 0.11, "tensile_surface_stress_averaged_over_directions_N_per_m": 0.1, "outer_atoms_move_out_from_slab_middle_A": {"H": -0.29}, "moment_within_spheres_of_topmost_atoms_μB": {"Mn": 4.27}, "their_moment_within_spheres_in_the_crystal_μB": {"Mn": 4.27}}, "ground_state": {"method": "r²SCAN+U+rVV10", "program": "dft", "energy_above_hull_meV_per_atom": 128, "magnetic_order": "antiferromagnetic"}, "run_times": {"this_property": ["The learned potential PET-OMat, first guess at the structure, which DFT may not use (80 atoms): 31 s on 4 vCPUs (AMD EPYC).", "The learned potential PET-OMat, screening and relaxations of candidate slabs, 8 runs: from 9 s (at most 96 atoms) to 17 min (at most 200 atoms, 6 faces) on 16 vCPUs, summing to 58 min.", "r²SCAN+U+rVV10 relaxation in a fixed cell, 3 runs (4 k-points, spin-polarised, cell with vacuum): from 39 s (80 atoms, 9 steps) to 19 min (160 atoms, 25 steps) on 16 vCPUs, summing to 24 min.", "r²SCAN+U+rVV10 single point, 11 runs (spin-polarised): from 15 s (80 atoms, 4 k-points, cell with vacuum) to 7.7 min (240 atoms, 6 k-points, cell with vacuum) on 16 vCPUs, summing to 29 min.", "r²SCAN+U+rVV10 single point with band energies, 2 runs (spin-polarised): 39 s (80 atoms, 8 k-points, bands at 1 k-point) and 6.6 min (160 atoms, 9 k-points, bands at 14 k-points, cell with vacuum) on 16 vCPUs (Intel Xeon).", "HSE06 single point with band energies (80 atoms, 4 k-points, bands at 1 k-point, spin-polarised): 2.3 min on 32 vCPUs (Intel Xeon).", "HSE06 single point (80 atoms, 4 k-points, spin-polarised, cell with vacuum): 3.2 min on 16 vCPUs (Intel Xeon).", "Together these used 34 vCPU-hours.", "These runs were for 5 cuts of its faces together."]}}